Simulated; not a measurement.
{"formula": "YCuTeS", "space_group": "P2_1/c", "property": "point defect", "of": {"defect": "Mg on Y's site"}, "method": {"name": "HSE06 supercell at one k-point, with the atoms held where r²SCAN left them after a search in PBEsol, and corrected for its size", "program": "VASP 6.6.1, with our DFT code for the band gap and the permittivities, and pydefect 0.10.1 for the correction"}, "notes": ["Charges from +1 to −1 were calculated, in a supercell of 48 atoms whose images lie 9.7 Å apart. There, at one mean-value k-point, away from Γ, VASP relaxed eight defect structures with PBEsol, and then, with r²SCAN, the best at each charge that the defect held. A relaxation stops, often at its first step in the second functional, once it is predicted to gain under 4 meV more in the first or 8 meV in the second, and that gain is counted. One that runs out of steps may have up to 50 meV left. The size correction (after Kumagai and Oba) uses a static permittivity of 20 to 37 by axis.", "Only the nearest neighbours are listed, so longer bonds may be left out.", "A shallow level's depth isn't the hybrid's own, since the model takes its mass and permittivity from the study in r²SCAN.", "The remaining notes are on the crystal's structure and ground state.", "r²SCAN puts Cu's and Ag's filled d levels too high, so such a compound's gap is typically 0.6 to 1.1 eV too narrow, and can close.", "With spin–orbit coupling a gap in r²SCAN is usually too narrow, so it needn't be nearer the real one than the gap without."], "caution": "Some of these results are doubtful; see the notes after them.", "structure": {"cell": {"a": 6.309, "b": 7.42, "c": 7.441, "beta": 92.73}, "sites": [["Y", "4e", 0.1377, 0.0227, 0.2699], ["Cu", "4e", 0.4229, 0.6543, 0.4637], ["Te", "4e", 0.3791, 0.1115, 0.7242], ["S", "4e", 0.0774, 0.7322, 0.4993]], "relaxed_in": "r²SCAN", "starting_structure": "a guess, made by putting other elements into another crystal's structure, and relaxing or resizing it with learned potentials"}, "values": {"host_band_gap_eV": 1.13, "stable_charges": [0, -1], "transition_levels": [{"charges": "0/-1", "above_valence_band_eV": 0.01, "below_conduction_band_eV": 1.12, "kind": "shallow acceptor"}]}, "ground_state": {"method": "r²SCAN", "program": "our DFT code", "energy_above_hull_meV_per_atom": 35, "magnetic_order": "none"}, "notes_on_the_results": {"notes": ["VASP then ran HSE06 on two of the defect's structures and on the perfect cell, with the atoms held. Those are the states that were stable in r²SCAN or might become so, and the hybrid hasn't tested any other charge. The valence-band top is the perfect cell's highest level, moved by r²SCAN's step from its k-point to the true top, and the gap of 1.1 eV is HSE06's by our DFT code. These values leave out spin–orbit coupling, which narrows the ground state's gap by 0.10 eV.", "As the Fermi level rises through the gap, the defect's charge goes from 0 to −1. (0/−1) is shallow: no deeper state of its hole was found, and a hydrogen-like model with a calculated band mass of 0.52 free-electron masses binds it by roughly 0.01 eV. No positive state was found to be stable in the gap.", "Counting from the valence-band top, the study from r²SCAN's energies, in the same gap, has (0/−1) shallow, about 0.01 eV from the valence-band top by a hydrogen-like model.", "At a charge of −1, it has 4 S at 2.56 to 2.84 Å, 2 Te at 3.12 to 3.15 Å and 1 Cu at 3.33 Å, where Y had 4 S at 2.78 to 2.88 Å, 4 Te at 3.14 to 3.70 Å and 1 Cu at 3.25 Å (of which 2 Te are now 3.69 to 4.05 Å away), and lies 0.4 Å off the site.", "In HSE06 some of the charge is in a band at a charge of 0, so that state is left out.", "These further numbers aren't settled. A state at a charge of 0 isn't counted, since some of the charge is in a band. If it is counted, then by HSE06's own states, at 0 and −1, (0/−1) lies 0.06 eV above the valence-band top. The energy of so spread a hole depends on the cell. At its one k-point, the perfect crystal's highest filled level lies 0.19 eV below the valence-band top, and the hole gains up to 0.13 eV by exchange with itself."], "on_the_method": {"known_error": "Only two deep acceptors' levels were checked, which were 0.06 and 0.13 eV deeper than measured."}}, "run_times": {"this_property": ["Our DFT code, r²SCAN single point (16 atoms, 36 k-points): 15 s on 4 vCPUs (Intel Xeon).", "Our DFT code, HSE06 single point with band energies (16 atoms, 54 k-points, bands at 1 k-point): 4.4 min on 16 vCPUs (AMD EPYC).", "Our DFT code, HSE06 single point (16 atoms, 54 k-points): 3.6 min on 16 vCPUs (AMD EPYC).", "Our DFT code, r²SCAN single point with band energies (16 atoms, 54 k-points, bands at 4 k-points): 19 s on 4 vCPUs (Intel Xeon).", "Our DFT code, r²SCAN DFPT Γ-point phonons, permittivity and Born charges with their ground state (16 atoms, 108 k-points, 441-point k-mesh for the density and further k-points of its own for the field's response): 6.4 min on 16 vCPUs (AMD EPYC).", "pydefect, finite-size charge corrections, 8 runs: 2 to 3 s each on 4 vCPUs, summing to 17 s.", "Its runs, timed or not, include those on the perfect crystal, and the semilocal search for the defect's structures."]}}